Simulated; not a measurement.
{"formula": "BaLa2In2Se7", "space_group": "Pbam", "property": "relaxed structure and ground state", "method": {"name": "PBEsol", "program": "dft", "in_general": "The crystal is relaxed with density functional theory in a plane-wave PAW code, using PBEsol, a GGA functional, with spin. DFT starts from a learned potential's guess (PET-MAD or PET-OMat) where that lies near the starting structure, and from the starting structure too where the guess goes far. A few collinear magnetic orders are tried wherever a moment survives, and the relaxation keeps the starting symmetry unless such an order lowers it. All this is at 0 K, for perfectly ordered crystals, without zero-point energy, spin–orbit coupling, a Hubbard U or long-range dispersion forces."}, "structure": {"cell": {"a": 12.011, "b": 12.792, "c": 4.181}, "sites": [["Ba", "2a", 0, 0, 0], ["La", "4g", 0.1191, 0.3571, 0], ["In", "4h", 0.2129, 0.6222, 0.5], ["Se", "2d", 0, 0.5, 0.5], ["Se", "4g", 0.1392, 0.7214, 0], ["Se", "4h", 0.0775, 0.1944, 0.5], ["Se", "4h", 0.2099, 0.9334, 0.5]], "relaxed_in": "PBEsol", "starting_structure": "a calculated one from the Open Quantum Materials Database", "before_relaxation": {"space_group": "Pbam", "cell": {"a": 12.231, "b": 13.044, "c": 4.237}, "sites": [["Ba", "2a", 0, 0, 0], ["La", "4g", 0.117, 0.3579, 0], ["In", "4h", 0.215, 0.6214, 0.5], ["Se", "2d", 0, 0.5, 0.5], ["Se", "4g", 0.1415, 0.7184, 0], ["Se", "4h", 0.0779, 0.1959, 0.5], ["Se", "4h", 0.2113, 0.9338, 0.5]]}}, "values": {"volume_Å3_per_atom": 26.76, "density_g_per_cm3": 6.19, "formation_energy_eV_per_atom": -1.456, "band_gap_eV": 0.63, "least_direct_gap_eV": 0.63, "magnetic_order": "none"}, "notes_on_the_results": {"notes": ["Relaxed BaLa₂In₂Se₇: space group Pbam, 24 atoms in the primitive cell, 26.76 Å³ per atom, 6.19 g/cm³", "Neighbours: Ba has 10 Se (8 at 3.38 and 2 at 3.94 Å). La has 8 Se at 2.99 to 3.38 Å. In has 5 Se at 2.59 to 3.00 Å. Se1 has 2 In at 3.00 Å and 4 La at 3.12 Å. Se2 has 2 In at 2.60 Å (107° apart), 2 La at 3.26 and 3.38 Å and 1 Ba at 3.94 Å. Se3 and Se4 have 1 In at 2.59 to 2.68 Å, 2 La at 2.99 to 3.09 Å and 2 Ba at 3.38 Å.", "Formation energy: −1.456 eV per atom, from bcc Ba (space group Im-3m), double hcp La (space group P6_3/mmc), tetragonal In (space group I4/mmm) and trigonal Se (space group P3_121).", "Magnetism: no moments survive from a start with parallel spins.", "Band gap (PBEsol): 0.63 eV, direct, at Γ."]}, "run_times": {"this_calculation": ["The learned potential PET-MAD, first guess at the structure, which DFT may not use (24 atoms): 11 s on 4 vCPUs (AMD EPYC).", "PBEsol single point, 3 runs (24 atoms): from 58 s (81 k-points) to 93 s (96 k-points) on 4 vCPUs (Intel Xeon), summing to 3.8 min.", "PBEsol relaxation (24 atoms, 32 k-points, 8 steps): 32 s on 16 vCPUs (AMD EPYC).", "PBEsol single point with band energies (24 atoms, 40 k-points, bands at 70 k-points): 70 s on 16 vCPUs (Intel Xeon).", "PBEsol single point with band energies (24 atoms, 40 k-points, bands at 4 k-points): 31 s on 4 vCPUs (Intel Xeon).", "Together these used 45 vCPU-minutes."]}}